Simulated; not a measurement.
{"formula": "BaIrInGe", "space_group": "P4/nmm", "property": "band gap", "method": {"name": "HSE06, without phonons or spin–orbit coupling", "program": "dft", "known_error": "In our tests HSE06 closed several narrow gaps, of up to 0.3 eV, and an optical one of 0.75 eV. A zero can also be false where the real crystal has a lower symmetry."}, "values": {"band_gap_eV": 0.0, "band_gap_with_spin_orbit_eV": null}, "structure": {"origin_choice": 2, "cell": {"a": 4.207, "c": 12.371}, "sites": [["Ba", "2c", 0.25, 0.25, 0.2352], ["Ir", "2a", 0.75, 0.25, 0], ["In", "2b", 0.75, 0.25, 0.5], ["Ge", "2c", 0.25, 0.25, 0.8961]], "relaxed_in": "r²SCAN", "starting_structure": "a calculated one from the Alexandria database"}, "ground_state": {"method": "r²SCAN", "program": "dft", "energy_above_hull_meV_per_atom": 98, "band_gap_eV": 0.0, "band_gap_with_spin_orbit_eV": 0.0, "magnetic_order": "none"}, "notes_on_the_results": {"notes": ["HSE06 with spin–orbit coupling wasn't run, since so plain a metal would have no gap with it either."]}, "run_times": {"this_property": ["HSE06 single point with band energies (8 atoms, 147 k-points, bands at 7 k-points): 34 s on 16 vCPUs (AMD EPYC)."]}}